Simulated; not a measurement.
{"formula": "TlAg2InSe4", "space_group": "I-4", "property": "band gap", "method": {"name": "HSE06, without phonons or spin–orbit coupling, but for the values that name the coupling", "program": "dft", "known_error": "In our tests on 80 compounds of Cu or Ag, HSE06 missed the measured gap by 0.35 eV on average, and was usually too narrow."}, "notes": ["The change that spin–orbit coupling makes to the gap is from HSE06 made self-consistent with it.", "The remaining notes are on the crystal's structure and ground state.", "r²SCAN+rVV10 puts Cu's and Ag's filled d levels too high, so such a compound's gap is typically 0.6 to 1.1 eV too narrow, and can close."], "caution": "Some of these results are doubtful; see the notes after them.", "structure": {"cell": {"a": 6.13, "c": 11.99}, "sites": [["Tl", "2a", 0, 0, 0], ["Ag", "2b", 0, 0, 0.5], ["Ag", "2c", 0, 0.5, 0.25], ["In", "2d", 0, 0.5, 0.75], ["Se", "8g", 0.2441, 0.2482, 0.6277]], "relaxed_in": "r²SCAN+rVV10", "starting_structure": "a calculated one from the Alexandria database"}, "values": {"band_gap_eV": 0.41, "gap_type": "direct", "valence_top_at": "Γ", "conduction_bottom_at": "Γ", "least_direct_gap_eV": 0.41, "band_gap_with_spin_orbit_eV": 0.34, "least_direct_gap_with_spin_orbit_eV": 0.34}, "ground_state": {"method": "r²SCAN+rVV10", "program": "dft", "energy_above_hull_meV_per_atom": 31, "band_gap_eV": 0.0, "band_gap_with_spin_orbit_eV": 0.0, "magnetic_order": "none"}, "notes_on_the_results": {"notes": ["In so narrow a gap the coupling may have inverted the bands, which this calculation doesn't check."]}, "run_times": {"this_property": ["HSE06 single point with band energies, 2 runs (8 atoms, 75 k-points): 15 s (bands at 1 k-point) and 22 s (bands at 3 k-points) on 16 vCPUs (AMD EPYC).", "HSE06 single point (8 atoms, 75 k-points): 14 s on 16 vCPUs (AMD EPYC).", "HSE06+SOC single point with band energies, 4 runs (8 atoms, 75 k-points): from 3.5 min to 3.8 min (both of those: bands at 3 k-points) on 32 vCPUs (Intel Xeon), summing to 15 min.", "Together these used 8.1 vCPU-hours."]}}